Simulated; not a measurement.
{"formula": "Yb2Te2S2O13", "space_group": "P-1", "property": "orbital make-up of the electronic states", "method": {"name": "r²SCAN, with Löwdin's projections of the states", "program": "our DFT code", "known_error": "In our tests on 61 crystals, our DFT code and VASP agreed within 0.05 eV on a centre and 1 point on a share nine times in ten, but another choice of orbitals often changes a share by 10 to 60% of itself, and typically moves a centre by 0.1 eV, or by 0.3 for an early metal's d and 0.7 for a metal's p."}, "notes": ["Our DFT code projects the states on free atoms' orbitals, made orthogonal by Löwdin's method, and our own script averages over energy, so counts and shares are approximate.", "A shell's centre is the mean energy of the middle 80% of its filled states, over all its element's atoms, and its marks are the means around their 10% and 90% points. Its count includes its share of the bonds, so a formally empty shell has one too.", "What a shell has below the lowest energy that is counted, as in the 2s bands of N, O and F, is left out, so its count can be short.", "Energies are from the valence-band top, and states are counted down to −12 eV, or −17 for Te 5s. A shell may have gaps between its marks, so its centre is a mean and needn't be a level. Weight in a distant band can pull a mark far out, and the centre too.", "The shares of the highest filled and the lowest empty state are means over any states that are degenerate with them. Those within 0.3 eV can differ, since a flatter band nearby can outweigh that state.", "The rest of the states lies in shells that aren't named, such as most elements' outer s, or in no orbital, as between the atoms. Most metals' empty p shells aren't projected on, so their neighbours' counts and shares take in part of that weight.", "The d shell of Yb is wide enough to take in part of the neighbours' states, so its weight in the filled states can be too high.", "These states are calculated without spin–orbit coupling, which would split Te 5p and Yb 4f.", "The remaining notes are on the crystal's structure and ground state.", "r²SCAN binds trivalent Yb too weakly, by about 0.6 eV for each Yb atom beyond its usual error, and divalent YbCl₂ by 0.4, in our tests against measurement. It also puts Yb's filled 4f levels too high, which narrows the gap of a compound of divalent Yb or closes it.", "Beside the open 4f shell of trivalent Ce, Eu or Yb, the gap in r²SCAN usually opens at the 4f levels, and was 4 to 8 times too narrow in our tests on five oxides.", "With spin–orbit coupling a gap in r²SCAN is usually too narrow, so it needn't be nearer the real one than the gap without.", "r²SCAN can choose the wrong magnetic order, or give one to a crystal that really has none."], "caution": "The crystal's structure or ground state is in some doubt; see the notes after the results.", "values": {"filled_shells": {"Yb 5d": {"electrons_per_atom": 1.2, "centre_eV": -3.69, "lower_mark_eV": -8.0, "upper_mark_eV": -1.0}, "Yb 4f": {"electrons_per_atom": 13.0, "centre_eV": -1.27, "lower_mark_eV": -2.3, "upper_mark_eV": -0.3}, "Te 5s": {"electrons_per_atom": 1.3, "centre_eV": -7.77, "lower_mark_eV": -10.3, "upper_mark_eV": -0.8}, "Te 5p": {"electrons_per_atom": 1.9, "centre_eV": -3.74, "lower_mark_eV": -5.7, "upper_mark_eV": -0.9}, "S 3p": {"electrons_per_atom": 1.2, "centre_eV": -6.43, "lower_mark_eV": -6.8, "upper_mark_eV": -4.0}, "O 2p": {"electrons_per_atom": 4.9, "centre_eV": -2.67, "lower_mark_eV": -6.8, "upper_mark_eV": -0.5}}, "shares_within_0.3_eV_of_the_valence_band_top_percent": {"O 2p": 47, "Yb 4f": 46, "Te 5p": 3, "Te 5s": 3, "the rest": 1}, "shares_within_0.3_eV_of_the_conduction_band_bottom_percent": {"Yb 4f": 93, "O 2p": 6, "the rest": 1}, "shares_of_the_highest_filled_state_percent": {"Yb 4f": 51, "O 2p": 42, "Te 5s": 2, "Te 5p": 2, "the rest": 2}, "shares_of_the_lowest_empty_state_percent": {"Yb 4f": 94, "O 2p": 4, "the rest": 1}}, "structure": {"cell": {"a": 5.346, "b": 8.232, "c": 13.24, "alpha": 88.9, "beta": 87.7, "gamma": 72.56}, "sites": [["Yb", "2i", 0.0935, 0.2328, 0.3801], ["Yb", "2i", 0.2369, 0.2226, 0.8741], ["Te", "2i", 0.4455, 0.5758, 0.3653], ["Te", "2i", 0.4573, 0.4464, 0.117], ["S", "2i", 0.1097, 0.0854, 0.1267], ["S", "2i", 0.2695, 0.0739, 0.6217], ["O", "2i", 0.0438, 0.1908, 0.219], ["O", "2i", 0.112, 0.9776, 0.8952], ["O", "2i", 0.1263, 0.5892, 0.1331], ["O", "2i", 0.1435, 0.1599, 0.7153], ["O", "2i", 0.1576, 0.9389, 0.5945], ["O", "2i", 0.1563, 0.1971, 0.0441], ["O", "2i", 0.2208, 0.2045, 0.54], ["O", "2i", 0.256, 0.5623, 0.5745], ["O", "2i", 0.3079, 0.4034, 0.3323], ["O", "2i", 0.3489, 0.9422, 0.1411], ["O", "2i", 0.3906, 0.4058, 0.9616], ["O", "2i", 0.4111, 0.4173, 0.7713], ["O", "2i", 0.4457, 0.9965, 0.3653]], "relaxed_in": "r²SCAN", "starting_structure": "a measured one from the Crystallography Open Database"}, "ground_state": {"method": "r²SCAN", "program": "our DFT code", "energy_above_hull_meV_per_atom": 0, "magnetic_order": "antiferromagnetic", "kind_of_order_is_decided_in_this_method": false}, "notes_on_the_results": {"notes": ["The remaining notes are on the crystal's structure and ground state.", "The magnetic order is undecided, since the lowest states are too close to rank with confidence.", "The ground state's band edges weren't searched for again with spin–orbit coupling, so its gap with that may be too wide."]}, "run_times": {"this_property": ["Our DFT code, r²SCAN single point with density of states (38 atoms, 72 k-points, 385-point k-mesh for the density of states, spin-polarised): 32 min on 16 vCPUs (AMD EPYC)."]}}